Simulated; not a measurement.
{"formula": "CdAs2", "space_group": "I4_122", "property": "surface energy and band edges", "of": {"face": "(1 1 0)", "termination": "half a plane of Cd, with 2 As at 1.75 Å beneath it as cut"}, "method": {"name": "r²SCAN+rVV10 on a slab, with HSE06 for the band edges that are marked so", "program": "dft", "known_error": "In our tests on ten faces, ionisation energies were on average 0.4 eV off in HSE06 and 0.8 in r²SCAN, and up to 1.1 and 1.7 too low (MgO), and seven faces' affinities 0.3 and 0.4 eV off on average, and up to 0.9 and 1.2; the surface energy is untested."}, "notes": ["The cut leaves half of one plane on each side, and a face that ends in a whole plane can have very different values.", "The cut breaks 7.6 Cd–As (2.70 Å) bonds per nm², for the two new faces together.", "The slab is bare and stoichiometric. A learned potential (PET-OMat) chose its cut and starting positions, from which r²SCAN+rVV10 relaxed it, with its middle held. A reconstruction may have been missed."], "caution": "The crystal's structure or ground state is in some doubt; see the notes after the results.", "values": {"surface_energy_J_per_m2": 0.74, "ionisation_energy_eV": 4.35, "electron_affinity_eV": 3.73, "ionisation_energy_hse06_eV": 4.41, "electron_affinity_hse06_eV": 3.49, "gap_at_face_eV": 0.62, "tensile_surface_stress_averaged_over_directions_N_per_m": -0.6, "outer_atoms_move_out_from_slab_middle_A": {"Cd": -0.61}}, "structure": {"cell": {"a": 7.98, "c": 4.693}, "sites": [["Cd", "4a", 0, 0, 0], ["As", "8f", 0.4397, 0.25, 0.125]], "relaxed_in": "r²SCAN+rVV10", "starting_structure": "a calculated one from the Materials Project", "slab": {"atoms": 48, "thickness_A": 22.6, "surface_cell": {"a": 4.69, "b": 11.29, "gamma": 90.0}}}, "ground_state": {"method": "r²SCAN+rVV10", "program": "dft", "energy_above_hull_meV_per_atom": 0, "magnetic_order": "none"}, "notes_on_the_results": {"notes": ["Another cut of this face gives 0.66 J/m², as the mean of its two sides.", "The remaining notes are on the crystal's structure and ground state.", "At its size, the gap in r²SCAN+rVV10 is typically 20 to 40% too narrow, by our tests, and can be under half the real one."]}, "run_times": {"this_property": ["The learned potential PET-OMat, first guess at the structure, which DFT may not use (6 atoms): 8 s on 4 vCPUs (Intel Xeon).", "The learned potential PET-OMat, screening and relaxations of candidate slabs, 3 runs (at most 128 atoms): from 26 s (1 face) to 3.8 min (13 faces) on 16 vCPUs, summing to 4.7 min.", "r²SCAN+rVV10 single point, 28 runs: from 25 s (12 atoms, 120 k-points) to 26 min (60 atoms, 30 k-points, cell with vacuum) on 16 vCPUs, summing to 2.0 h.", "r²SCAN+rVV10 single point, 4 runs: from 14 s (6 atoms, 240 k-points) to 2.7 min (6 atoms, 1,242 k-points) on 4 vCPUs, summing to 4.3 min.", "r²SCAN+rVV10 single point, 3 runs (cell with vacuum): from 7.2 min (72 atoms, 42 k-points) to 23 min (84 atoms, 30 k-points) on 32 vCPUs (AMD EPYC), summing to 39 min.", "r²SCAN+rVV10 relaxation in a fixed cell, 14 runs (cell with vacuum): from 3.6 min (48 atoms, 10 k-points, 3 steps) to 2.2 h (84 atoms, 12 k-points, 4 steps) on 16 vCPUs, summing to 4.7 h.", "r²SCAN+rVV10 single point with band energies, 5 runs (cell with vacuum): from 6.2 min (48 atoms, 18 k-points, bands at 18 k-points) to 44 min (72 atoms, 12 k-points, bands at 17 k-points) on 16 vCPUs, summing to 94 min.", "r²SCAN+rVV10 single point with band energies (6 atoms, 6×6×6 k-mesh, bands at 1 k-point): 7 s on 4 vCPUs (AMD EPYC).", "HSE06 single point with band energies (6 atoms, 6×6×6 k-mesh, bands at 3 k-points): 2.0 min on 16 vCPUs (AMD EPYC).", "HSE06 single point, 3 runs (cell with vacuum): from 23 min (30 atoms, 12 k-points) to 53 min (36 atoms, 8 k-points) on 16 vCPUs, summing to 1.7 h.", "HSE06 single point, 3 runs (6 k-points, cell with vacuum): from 19 min (48 atoms) to 45 min (60 atoms) on 32 vCPUs (AMD EPYC), summing to 99 min.", "Together these used 236 vCPU-hours.", "These runs were for 6 cuts of its faces together."]}}